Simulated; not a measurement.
{"series": "Permittivity and gap: perovskite SrTiO₃ with 1 La for Sr and 1 M for Ti in 8 formula units, with its cations in a quasi-random order, stress-free", "what_changes": "M", "about": "These values are gathered from the members' own records, and the series may have further members that aren't given here. A pair of members is compared in the methods that have both. The methods disagree on it if two put it in opposite orders, each by more than any stated margin, and it's otherwise too close to tell if one is within that margin. Signs are counted likewise. A percentage is null where the mean size is within the margin. Agreement between methods doesn't show that they're right.", "quantities": [{"quantity": "1000 over the mean static permittivity", "methods_and_checks": ["DFT in VASP at 0 K, in small ordered cells, from structures that the learned potential PET-MAD proposed. Each functional has its own relaxations. A ferroelectric cell's permittivity is that of one frozen domain. So a dopant or strain that makes it more polar can lower it here, and yet raise it at room temperature, by bringing the Curie point nearer. No such permittivity has a check against measurements. Of the checks against measurements that bear on such cells, r²SCAN+rVV10 passed 2 and missed 3, as the members' records say. It missed the check of changes with doping and alloying. A doped cell is one arrangement in one shape of cell, either of which can decide the sign of a change. Undoped SrTiO₃ is slightly ferroelectric here in r²SCAN+rVV10 and PBEsol, but not in the LDA, so a change that undoes this can raise its permittivity. The real crystal isn't polar even when cold, because of its ions' quantum motion, which is left out here."], "members": [{"member": "Al", "note": "By formal charges, its ions' shifts give a polarisation in µC/cm² of 1.7 in r²SCAN+rVV10, 3.9 in PBEsol and 1.5 in the LDA. Its own record lists a doubt.", "r²SCAN+rVV10": 3.5, "PBEsol": 3.5, "LDA": 5.1}, {"member": "Ga", "note": "By formal charges, its ions' shifts give a polarisation in µC/cm² of 3.3 in r²SCAN+rVV10, 4.9 in PBEsol and 1.3 in the LDA. Its own record lists a doubt.", "r²SCAN+rVV10": 2.9, "PBEsol": 2.6, "LDA": 4.7}, {"member": "Sc", "note": "By formal charges, its ions' shifts give a polarisation in µC/cm² of 13.2 in r²SCAN+rVV10, 16.6 in PBEsol and 11.4 in the LDA. Its own record lists a doubt.", "r²SCAN+rVV10": 7.7, "PBEsol": 9.5, "LDA": 7.0}], "agreement": {"margin": 0.3, "all methods": {"on_each_member's_sign": {"agree": 3, "disagree": 0}, "on_each_pair's_order": {"agree": 3, "disagree": 0}}, "PBEsol against r²SCAN+rVV10": {"on_each_member's_sign": {"agree": 3, "disagree": 0}, "on_each_pair's_order": {"agree": 3, "disagree": 0}, "mean_difference": 0.5, "mean_absolute_difference_as_percent_of_the_mean_size": 14.9, "mean_absolute_difference_in_changes_between_members_as_percent_of_their_mean_size": 43.7}, "LDA against r²SCAN+rVV10": {"on_each_member's_sign": {"agree": 3, "disagree": 0}, "on_each_pair's_order": {"agree": 3, "disagree": 0}, "mean_difference": 0.9, "mean_absolute_difference_as_percent_of_the_mean_size": 29.1, "mean_absolute_difference_in_changes_between_members_as_percent_of_their_mean_size": 52.1}}}, {"quantity": "the permittivity between fields of ±1 MV/cm along the most polarisable axis", "methods_and_checks": ["DFT in VASP at 0 K, in small ordered cells, from structures that the learned potential PET-MAD proposed. Each functional has its own relaxations. Of the checks against measurements that bear on such cells, r²SCAN+rVV10 passed none and missed 1, as the members' records say. A doped cell is one arrangement in one shape of cell, either of which can decide the sign of a change."], "members": [{"member": "Al", "note": "Its own record lists a doubt.", "r²SCAN+rVV10": 138.0, "PBEsol": 154.0, "LDA": 120.0}, {"member": "Ga", "note": "The field switches it in r²SCAN+rVV10 and PBEsol. Its own record lists a doubt.", "r²SCAN+rVV10": 183.0, "PBEsol": 209.0, "LDA": 144.0}, {"member": "Sc", "note": "The field switches it in every functional. Its own record lists a doubt.", "r²SCAN+rVV10": 215.0, "PBEsol": 228.0, "LDA": 189.0}], "agreement": {"margin": 5.7, "all methods": {"on_each_member's_sign": {"agree": 3, "disagree": 0}, "on_each_pair's_order": {"agree": 3, "disagree": 0}}, "PBEsol against r²SCAN+rVV10": {"on_each_member's_sign": {"agree": 3, "disagree": 0}, "on_each_pair's_order": {"agree": 3, "disagree": 0}, "mean_difference": 18.3, "mean_absolute_difference_as_percent_of_the_mean_size": 10.3, "mean_absolute_difference_in_changes_between_members_as_percent_of_their_mean_size": 16.9}, "LDA against r²SCAN+rVV10": {"on_each_member's_sign": {"agree": 3, "disagree": 0}, "on_each_pair's_order": {"agree": 3, "disagree": 0}, "mean_difference": -27.7, "mean_absolute_difference_as_percent_of_the_mean_size": 15.5, "mean_absolute_difference_in_changes_between_members_as_percent_of_their_mean_size": 27.3}}}, {"quantity": "the gap, in eV", "methods_and_checks": ["DFT in VASP at 0 K, in small ordered cells, from structures that the learned potential PET-MAD proposed. Each functional has its own relaxations, but for the hybrids and any G₀W₀, which are on the r²SCAN+rVV10 structures. Of the checks against measurements that bear on such cells, HSE06 passed 1 and missed none, as the members' records say. A doped cell is one arrangement in one shape of cell, either of which can decide the sign of a change."], "members": [{"member": "Al", "note": "Its own record lists a doubt.", "r²SCAN+rVV10": 2.31, "PBEsol": 1.99, "LDA": 1.96, "HSE06": 3.44, "dielectric-dependent hybrid": 3.43}, {"member": "Ga", "note": "Its own record lists a doubt.", "r²SCAN+rVV10": 2.41, "PBEsol": 2.06, "LDA": 2.03, "HSE06": 3.54, "dielectric-dependent hybrid": 3.53}, {"member": "Sc", "note": "Its own record lists a doubt.", "r²SCAN+rVV10": 2.58, "PBEsol": 2.26, "LDA": 2.14, "HSE06": 3.72, "dielectric-dependent hybrid": 3.72}], "agreement": {"margin": 0.02, "all methods": {"on_each_member's_sign": {"agree": 3, "disagree": 0}, "on_each_pair's_order": {"agree": 3, "disagree": 0}}, "PBEsol against r²SCAN+rVV10": {"on_each_member's_sign": {"agree": 3, "disagree": 0}, "on_each_pair's_order": {"agree": 3, "disagree": 0}, "mean_difference": -0.33, "mean_absolute_difference_as_percent_of_the_mean_size": 13.6, "mean_absolute_difference_in_changes_between_members_as_percent_of_their_mean_size": 11.1}, "LDA against r²SCAN+rVV10": {"on_each_member's_sign": {"agree": 3, "disagree": 0}, "on_each_pair's_order": {"agree": 3, "disagree": 0}, "mean_difference": -0.39, "mean_absolute_difference_as_percent_of_the_mean_size": 16.0, "mean_absolute_difference_in_changes_between_members_as_percent_of_their_mean_size": 33.3}, "HSE06 against r²SCAN+rVV10": {"on_each_member's_sign": {"agree": 3, "disagree": 0}, "on_each_pair's_order": {"agree": 3, "disagree": 0}, "mean_difference": 1.13, "mean_absolute_difference_as_percent_of_the_mean_size": 46.6, "mean_absolute_difference_in_changes_between_members_as_percent_of_their_mean_size": 3.7}, "dielectric-dependent hybrid against r²SCAN+rVV10": {"on_each_member's_sign": {"agree": 3, "disagree": 0}, "on_each_pair's_order": {"agree": 3, "disagree": 0}, "mean_difference": 1.13, "mean_absolute_difference_as_percent_of_the_mean_size": 46.3, "mean_absolute_difference_in_changes_between_members_as_percent_of_their_mean_size": 7.4}}}]}